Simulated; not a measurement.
{"formula": "Cs3KAu2Bi2", "space_group": "Pm", "property": "band gap", "method": {"name": "HSE06, without phonons or spin–orbit coupling, but for the values that name the coupling", "program": "dft", "known_error": "In our tests on 150 semiconductors to which it gave 1 to 4 eV, HSE06 missed the measured gap by 0.3 eV on average, and was up to about 1 eV too narrow in ionic ones."}, "notes": ["The change that spin–orbit coupling makes to the gap is from HSE06 made self-consistent with it.", "In our tests on 16 gaps under 4 eV, HSE06 with the coupling was 0.2 eV narrower than measured on average, and it can be 1 eV narrower in an ionic crystal."], "caution": "The crystal's structure or ground state is in some doubt; see the notes after the results.", "values": {"band_gap_eV": 1.34, "gap_type": "direct", "valence_top_at": "Γ", "conduction_bottom_at": "Γ", "least_direct_gap_eV": 1.34, "band_gap_with_spin_orbit_eV": 1.24, "gap_type_with_spin_orbit": "indirect", "least_direct_gap_with_spin_orbit_eV": 1.35}, "structure": {"cell": {"a": 6.548, "b": 7.156, "c": 7.433, "beta": 110.98}, "sites": [["Cs", "1a", 0, 0, 0], ["Cs", "1a", 0.3573, 0, 0.6857], ["Cs", "1b", 0.3161, 0.5, 0.4167], ["K", "1b", 0.6604, 0.5, 0.1007], ["Au", "2c", 0.8428, 0.2532, 0.5398], ["Bi", "1a", 0.6045, 0, 0.272], ["Bi", "1b", 0.0546, 0.5, 0.8282]], "relaxed_in": "r²SCAN+rVV10", "starting_structure": "a calculated one from the Open Quantum Materials Database"}, "ground_state": {"method": "r²SCAN+rVV10", "program": "dft", "energy_above_hull_meV_per_atom": 9, "band_gap_eV": 1.11, "band_gap_with_spin_orbit_eV": 1.06, "magnetic_order": "none"}, "notes_on_the_results": {"notes": ["The remaining notes are on the crystal's structure and ground state.", "The crystal's relaxation moved far from the starting structure."]}, "run_times": {"this_property": ["HSE06 single point with band energies (8 atoms, 48 k-points, bands at 4 k-points): 19 s on 16 vCPUs (AMD EPYC).", "HSE06 single point with band energies (8 atoms, 20 k-points, bands at 2 k-points): 19 s on 16 vCPUs (Intel Xeon).", "HSE06+SOC single point with band energies (8 atoms, 20 k-points, bands at 2 k-points): 4.3 min on 16 vCPUs (Intel Xeon).", "Together these used 79 vCPU-minutes."]}}